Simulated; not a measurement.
{"formula": "Y2Pt4Ge3Sb", "space_group": "P-4m2", "property": "optical response and colour of a metal", "method": {"name": "r²SCAN", "program": "dft", "known_error": "In our tests on 21 metals, its reflectance near 633 nm missed the measured one by 4 percentage points in the median, but by 19 to 28 in copper, TiN and AuAl₂, and in an earlier test by 38 in VN."}, "notes": ["The spectrum is that of independent particles, without local fields or spin–orbit coupling. The free electrons' damping isn't calculated, but taken as 0.1 eV. The transitions between bands are smeared by 0.1 eV, and their lifetimes, which would smooth peaks and dips, are left out.", "A reflectance is a flat surface's at normal incidence, and the colour is that of its mirror reflection in daylight. They and ε are means over polarisations. The film is free-standing and has that mean ε, and the sunlight is AM1.5G. The sphere is far smaller than the wavelength, and a value for a range is a mean over photon energy.", "The lowest plasmon is taken as the first energy at which ε₁ rises through zero with an ε₂ under 2, or under 5 if that zero is sharp. The strongest peak of energy loss can lie far higher. Over 8 eV ε₁ often grazes zero, so the plasmon can be many eV wide, and another zero could have counted. Its energy hasn't been tested against measurement."], "structure": {"cell": {"a": 4.181, "c": 11.008}, "sites": [["Y", "2g", 0, 0.5, 0.2273], ["Pt", "1a", 0, 0, 0], ["Pt", "1b", 0.5, 0.5, 0], ["Pt", "2g", 0, 0.5, 0.6504], ["Ge", "1c", 0.5, 0.5, 0.5], ["Ge", "2g", 0, 0.5, 0.8685], ["Sb", "1d", 0, 0, 0.5]], "relaxed_in": "r²SCAN", "starting_structure": "a calculated one from the Alexandria database"}, "values": {"unscreened_plasma_energy_of_free_electrons_eV": 4.04, "least_unscreened_plasma_energy_over_polarisations_eV": 3.57, "polarisation_of_plasmon_and_onset": "across c", "lowest_plasmon_eV": 15.61, "interband_onset_eV": null, "reflectance_percent": {"450 nm": 40, "550 nm": 49, "633 nm": 50, "650 nm": 50}, "permittivity_at_633_nm": {"ε1": 1.7, "ε2": 17}, "interband_ε2": {"0.5 eV": 60, "0.75 eV": 25, "1 eV": 18, "1.25 eV": 21, "1.5 eV": 20, "2 eV": 17, "3 eV": 12, "5 eV": 9.5}, "colour_CIELAB": {"L*": 75, "a*": -2, "b*": 9, "C*": 9}, "sunlight_absorbed_by_an_opaque_piece_percent": 46, "daylight_through_a_10_nm_film_percent": 29, "width_of_hyperbolic_range_eV": 0.0, "absorption_of_a_small_sphere_in_water_um2_per_um3": {"400 to 700 nm": 18, "700 to 1350 nm": 7.0}, "mean_interband_ε2_from_800_to_2500_nm": 26}, "ground_state": {"method": "r²SCAN", "program": "dft", "energy_above_hull_meV_per_atom": 101, "magnetic_order": "none"}, "notes_on_the_results": {"notes": ["The free electrons' plasma energy is 4.04 eV (4.3 across c and 3.6 along c). The plasmon is given for light polarised across c, where the crystal conducts best. That polarisation's ε₁ first rises through zero at 1.21 eV, but with an ε₂ of 22 that is too damped to count as a plasmon. The lowest zero that is sharp, or has little loss, is the plasmon at 15.61 eV.", "Up to 8 eV, the mean ε₂ of the transitions between bands has a local peak of 25 at 1.4 eV. For light polarised across c, the ε₂ of the transitions between bands is already over 1 at 0.3 eV, the lowest energy that is looked at, so no onset is given. A clear window, in which it stays under 1 just above the plasmon, is looked for only where the plasmon lies under 5 eV.", "At 633 nm, by axis, ε is −0.78 + 15i across c and 6.5 + 20i along c.", "The absorption of a small sphere of it in water has no strong, clear peak between 0.5 and 5 eV, but rises to 43 μm² per μm³ by 5 eV. The sphere's plasmon needs ε₁ near −3.5 and a small ε₂.", "From 4.88 eV to 5.89 eV, ε₁ is negative for one polarisation and positive for another, and that is the widest of several such stretches. But to count as hyperbolic it has to be larger in size than ε₂ in both, and no such range is 0.05 eV wide. Within that stretch it comes nearest at 5.22 eV, where ε is 0.95 + 9.7i across c and −0.97 + 10i along c."]}, "run_times": {"this_property": ["r²SCAN single point with independent-particle optics (10 atoms, 324 k-points, 162-point k-mesh for the optics, 164 bands, k·p interpolation between the k-points): 99 s on 4 vCPUs (AMD EPYC)."]}}